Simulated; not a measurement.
{"formula": "Nb2RuAu", "space_group": "P4/mmm", "property": "Mössbauer parameters", "of": {"nucleus": "99Ru"}, "method": {"name": "r²SCAN", "program": "dft", "known_error": "In our tests its isomer shifts missed 11 measured ones by 0.06 mm/s on average, of a range of 1.9."}, "notes": ["The parameters are for atoms at rest. Velocities are for the γ ray of 89.4 keV. The coupling is eQVzz, for the excited level's tabulated quadrupole moment Q of +231 mb (Stone, IAEA, INDC(NDS)-0833, 2021).", "The isomer shift is against Ru metal, from the density at the nucleus by a straight line that is fitted to the measured shifts of 11 sites. Four of those are complex ions, which we calculated in salts of our own choice. We haven't compared this nucleus's calculated couplings with measured ones.", "Spin–orbit coupling is left out, which can move the gradients at and beside Au. In our tests it moved some heavy elements' by next to nothing, and Bi's in Bi₂Se₃ by over half."], "values": {"sites": {"Ru": {"isomer_shift_mm_per_s": -0.14, "quadrupole_coupling_mm_per_s": -0.11, "Vzz_1e21_V_per_m2": -1.36, "asymmetry": 0, "Vzz_axis": "along c"}}}, "structure": {"cell": {"a": 4.023, "c": 4.028}, "sites": [["Nb", "2e", 0, 0.5, 0.5], ["Ru", "1a", 0, 0, 0], ["Au", "1c", 0.5, 0.5, 0]], "relaxed_in": "r²SCAN", "starting_structure": "a calculated one from the Alexandria database"}, "ground_state": {"method": "r²SCAN", "program": "dft", "energy_above_hull_meV_per_atom": 49, "magnetic_order": "none"}, "notes_on_the_results": {"notes": ["By Löwdin's projections, Ru's d orbitals hold 7.37 electrons, and dxy + dx²−y² − (dxz + dyz)/2 − dz² is −0.04, with z along the axis of Vzz. These counts move charge from anions to cations, so they compare only between sites with like neighbours, and to about 0.03 electron. A positive imbalance makes Vzz more positive, but uneven p orbitals, which aren't counted, often outweigh it."]}, "run_times": {"this_property": ["r²SCAN single point with electric field gradients (4 atoms, 14,896 k-points): 14 s on 16 vCPUs (AMD EPYC).", "r²SCAN single point with electric field gradients (4 atoms, 5,600 k-points): 20 s on 4 vCPUs (AMD EPYC).", "r²SCAN single point (4 atoms, 3,168 k-points): 17 s on 4 vCPUs (AMD EPYC).", "Together these used 6.2 vCPU-minutes."]}}